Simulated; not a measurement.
{"formula": "Pd5Ag7", "space_group": "C2/m", "property": "relaxed structure and formation energy", "method": {"name": "r²SCAN", "program": "dft", "known_error": "On alloys and other crystals with few anions or none in our tests, it missed measured formation enthalpies by 0.05 eV per atom and volumes by 1.5% on average. Its competing phases and elements may have used any of our builds. Put on one zero, their energies agreed within 0.13 meV per atom in nine of ten, but about one magnetic run in fifty ended in another state."}, "notes": ["A learned potential took the relaxation's first steps, and DFT finished it. No distortion of lower symmetry was looked for, except any that an order of spins or orbitals brings, so the crystal may be unstable against one.", "The hull is built from a list of measured and predicted phases of these elements, in the same method. Most of those were relaxed by a learned potential and then loosely by DFT, which in a few left the potential's cell as it was.", "In our tests the cohesive energies of 22 transition metals missed by 0.4 eV per atom on average, and a compound carries its elements' errors in proportion.", "The states at the Fermi level are averaged over about 0.1 eV.", "A label such as Pd1 counts that element's sites, in the structure's order.", "The formation energy is relative to fcc Pd (ferromagnetic in r²SCAN, unlike the real metal; the moments lower that metal by about 10 meV per Pd atom) and fcc Ag.", "Our list of phases has no other structure of this formula, so none was compared."], "structure": {"cell": {"a": 14.711, "b": 2.837, "c": 10.527, "beta": 117.81}, "sites": [["Pd", "2a", 0, 0, 0], ["Pd", "4i", 0.1679, 0, 0.502], ["Pd", "4i", 0.3069, 0, 0.2532], ["Ag", "2d", 0, 0.5, 0.5], ["Ag", "4i", 0.0287, 0, 0.751], ["Ag", "4i", 0.3323, 0, 0.9965], ["Ag", "4i", 0.36, 0, 0.7476]], "relaxed_in": "r²SCAN", "before_relaxation": {"source": "a calculated one from the Alexandria database", "space_group": "C2/m", "cell": {"a": 14.895, "b": 2.861, "c": 10.657, "beta": 117.72}, "sites": [["Pd", "2a", 0, 0, 0], ["Pd", "4i", 0.1681, 0, 0.5022], ["Pd", "4i", 0.3073, 0, 0.2538], ["Ag", "2d", 0, 0.5, 0.5], ["Ag", "4i", 0.0285, 0, 0.751], ["Ag", "4i", 0.3321, 0, 0.9963], ["Ag", "4i", 0.3598, 0, 0.7475]]}}, "values": {"formation_energy_eV_per_atom": -0.068, "energy_above_hull_meV_per_atom": 8, "cohesive_energy_eV_per_atom": 3.45, "band_gap_eV": 0.0, "states_at_fermi_level_per_eV_per_atom": 0.29, "unenhanced_sommerfeld_coefficient_mJ_per_K2_per_mol_of_atoms": 0.67, "density_g_per_cm3": 11.0, "volume_Å3_per_atom": 16.19, "magnetic_order": "none", "dimensions_of_bonding": 3, "is_polar": false, "nearest_neighbours_Å": {"Pd–Ag": 2.8, "Pd–Pd": 2.81}, "neighbours": {"Pd1": "10 Ag (4 at 2.83, 2 at 2.84 and 4 at 2.86 Å) and 2 Pd at 2.84 Å [cuboctahedron]", "Pd2": "6 Ag (1 at 2.80, 4 at 2.84 and 1 at 2.88 Å) and 6 Pd (2 at 2.81, 2 at 2.82 and 2 at 2.84 Å) [cuboctahedron]", "Pd3": "4 Pd (2 at 2.81 and 2 at 2.84 Å) and 8 Ag at 2.82 to 2.89 Å [anticuboctahedron]", "Ag1": "6 Pd (2 at 2.82 and 4 at 2.84 Å) and 6 Ag (2 at 2.84 and 4 at 2.85 Å) [cuboctahedron]", "Ag2": "4 Pd (2 at 2.82, 1 at 2.84 and 1 at 2.88 Å) and 8 Ag (4 at 2.84, 2 at 2.85 and 2 at 2.86 Å) [anticuboctahedron]", "Ag3": "5 Pd (2 at 2.83, 2 at 2.84 and 1 at 2.89 Å) and 7 Ag (1 at 2.83, 4 at 2.84 and 2 at 2.86 Å) [cuboctahedron]", "Ag4": "7 Pd at 2.80 to 2.86 Å and 5 Ag (1 at 2.83 and 4 at 2.84 Å) [anticuboctahedron]"}, "lowest_mixture_of_other_formulas": [{"formula": "Pd4Ag5", "space_group": "C2/m", "share_of_atoms": 0.857, "formation_energy_eV_per_atom": -0.076, "structure_is_from": "Alexandria"}, {"formula": "PdAg3", "space_group": "P4/mmm", "share_of_atoms": 0.143, "formation_energy_eV_per_atom": -0.075, "structure_is_by_analogy": true}], "energy_above_that_mixture_meV_per_atom": 8}, "notes_on_the_results": {"notes": ["The relaxed crystal is itself among the listed phases, one from Alexandria.", "No lower state came from starting with parallel spins."]}, "run_times": {"relaxation_and_ground_state": ["The learned potential PET-MAD, first guess at the structure, which DFT may not use (12 atoms): 10 s on 4 vCPUs (Intel Xeon).", "r²SCAN single point, 2 runs (12 atoms): 26 s (54 k-points, spin-polarised) and 28 s (225 k-points, light settings) on 4 vCPUs (Intel Xeon).", "r²SCAN single point, 3 runs (12 atoms): from 7 s (225 k-points, spin-polarised, light settings) to 12 s (480 k-points) on 16 vCPUs (AMD EPYC), summing to 27 s.", "r²SCAN relaxation (12 atoms, 216 k-points, 5 steps): 12 s on 16 vCPUs (AMD EPYC).", "r²SCAN single point with band energies (12 atoms, 240 k-points, bands at 314 k-points): 31 s on 16 vCPUs (Intel Xeon).", "Together these used 23 vCPU-minutes."]}}